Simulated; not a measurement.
{"formula": "Sr2RuCu3Ge4", "space_group": "P-4m2", "property": "magnetic ground state among collinear orders", "method": {"name": "r²SCAN", "program": "dft", "known_error": "On metals with no moment on V to Ni or in an f shell in our tests, it told rightly whether a magnet has a net moment or is an antiferromagnet in 4 of 7, gave moments to 7 of 18 that have no magnetic order, and made weak magnets' moments several times too large. Its competing phases and elements may have used any of our builds. Put on one zero, their energies agreed within 0.13 meV per atom in nine of ten, but about one magnetic run in fifty ended in another state."}, "notes": ["The moments are spins alone, and a site's is that within a sphere whose radius is about 0.4 of its atom's shortest bond."], "caution": "Some of these results are doubtful; see the notes after them.", "values": {"magnetic_order": "antiferromagnetic", "kind_of_order_is_decided_in_this_method": true, "net_moment_μB_per_formula_unit": 0.0, "site_moments_μB": {"Ru": [0.37, -0.37]}, "list_of_orders": [{"order": "the ground state's order (spins opposed in all of the Ru–Ru pairs at 4.23 Å)", "energy_meV_per_magnetic_atom": -13.1}, {"order": "no moments", "energy_meV_per_magnetic_atom": 0}]}, "structure": {"cell": {"a": 4.227, "c": 10.36}, "sites": [["Sr", "2g", 0, 0.5, 0.2535], ["Ru", "1a", 0, 0, 0], ["Cu", "1b", 0.5, 0.5, 0], ["Cu", "2g", 0, 0.5, 0.6301], ["Ge", "1c", 0.5, 0.5, 0.5], ["Ge", "1d", 0, 0, 0.5], ["Ge", "2g", 0, 0.5, 0.8759]], "relaxed_in": "r²SCAN", "starting_structure": "a calculated one from the Alexandria database"}, "ground_state": {"method": "r²SCAN", "program": "dft", "energy_above_hull_meV_per_atom": 67}, "notes_on_the_results": {"notes": ["By their coarse meshes of k-points, the list's energies can be several meV off.", "Spins are opposed in all of the Ru–Ru pairs at 4.23 Å and in none at 5.98 Å. The spins form alternating (111) layers, 2.9 Å apart. Only some starts reach its moments, and DFT often gives such a metal moments that the real one lacks, so this one's may not be real.", "This is the lowest state found from nine collinear starts. The list's distances and energies, per Ru, are from rougher runs with fewer k-points, on the structure relaxed from parallel spins. With the full k-points, and relaxed only where that promised a gain, this state lies 7.4 meV per Ru below the state without moments. Relaxing this order promised next to no gain, so its structure is the one to which the parallel start relaxed.", "The ground state leaves out spin–orbit coupling, which is strong on Ru, and can change or remove the moments, and with them the order and any gap."]}}